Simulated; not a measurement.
{"formula": "Ta6Mo5Ni", "space_group": "Immm", "property": "relaxed structure and formation energy", "method": {"name": "r²SCAN", "program": "dft", "known_error": "On magnetic metals in our tests, it missed measured formation enthalpies by 0.08 eV per atom and volumes by 2% on average. Its competing phases and elements may have used any of our builds. Put on one zero, their energies agreed within 0.13 meV per atom in nine of ten, but about one magnetic run in fifty ended in another state."}, "notes": ["A learned potential took the relaxation's first steps, and DFT finished it. No distortion of lower symmetry was looked for, except any that an order of spins or orbitals brings, so the crystal may be unstable against one.", "The values with spin–orbit coupling rest on a further run, with no atom moved and the spins started along c. All the others leave it out.", "The hull is built from a list of measured and predicted phases of these elements, in the same method. Most of those were relaxed by a learned potential and then loosely by DFT, which in a few left the potential's cell as it was.", "In our tests the cohesive energies of 22 transition metals missed by 0.4 eV per atom on average, and a compound carries its elements' errors in proportion.", "The states at the Fermi level are averaged over about 0.1 eV.", "A label such as Ta1 counts that element's sites, in the structure's order.", "The formation energy is relative to bcc Ta, bcc Mo and ferromagnetic fcc Ni.", "Our list of phases has no other structure of this formula, so none was compared."], "caution": "Some of these results are doubtful; see the notes after them.", "values": {"formation_energy_eV_per_atom": -0.178, "energy_above_hull_meV_per_atom": 35, "cohesive_energy_eV_per_atom": 6.89, "band_gap_eV": 0.0, "states_at_fermi_level_per_eV_per_atom": 0.54, "unenhanced_sommerfeld_coefficient_mJ_per_K2_per_mol_of_atoms": 1.28, "density_g_per_cm3": 13.79, "volume_Å3_per_atom": 16.3, "magnetic_order": "antiferromagnetic", "kind_of_order_is_decided_in_this_method": false, "net_moment_μB_per_formula_unit": 0.0, "formation_energy_with_spin_orbit_eV_per_atom": -0.184, "band_gap_with_spin_orbit_eV": 0.0, "states_at_fermi_level_with_spin_orbit_per_eV_per_atom": 0.56, "dimensions_of_bonding": 3, "is_polar": false, "nearest_neighbours_Å": {"Ta–Mo": 2.73, "Ta–Ni": 2.78}, "neighbours": {"Ta1": "6 Mo (2 at 2.73, 2 at 2.75 and 2 at 2.76 Å), 2 Ni at 2.78 Å and 6 Ta (1 at 3.16, 4 at 3.20 and 1 at 3.23 Å)", "Ta2": "7 Mo (3 at 2.76, 3 at 2.77 and 1 at 2.81 Å), 1 Ni at 2.78 Å and 6 Ta at 3.18 to 3.21 Å", "Mo1": "8 Ta (4 at 2.75 and 4 at 2.77 Å), 2 Ni at 3.19 Å and 4 Mo at 3.20 Å", "Mo2": "8 Ta at 2.76 Å and 6 Mo (4 at 3.20 and 2 at 3.23 Å)", "Mo3": "8 Ta (2 at 2.73, 4 at 2.77 and 2 at 2.81 Å), 2 Ni at 3.15 Å and 4 Mo (2 at 3.20 and 2 at 3.23 Å)", "Ni": "8 Ta at 2.78 Å and 6 Mo (4 at 3.15 and 2 at 3.19 Å)"}, "lowest_mixture_of_other_formulas": [{"formula": "TaMo", "space_group": "Pm-3m", "share_of_atoms": 0.833, "formation_energy_eV_per_atom": -0.199, "structure_is_from": "OQMD"}, {"formula": "Ta2Ni", "space_group": "I4/mcm", "share_of_atoms": 0.1, "formation_energy_eV_per_atom": -0.253, "structure_is_from": "the Materials Project"}, {"formula": "TaNi3", "space_group": "I4/mmm", "share_of_atoms": 0.067, "formation_energy_eV_per_atom": -0.341, "structure_is_from": "the Materials Project"}], "energy_above_that_mixture_meV_per_atom": 35}, "structure": {"cell": {"a": 4.513, "b": 6.39, "c": 13.561}, "sites": [["Ta", "4g", 0, 0.2471, 0], ["Ta", "8l", 0, 0.2513, 0.3331], ["Mo", "2b", 0, 0.5, 0.5], ["Mo", "4i", 0, 0, 0.1671], ["Mo", "4j", 0.5, 0, 0.3378], ["Ni", "2c", 0.5, 0.5, 0]], "relaxed_in": "r²SCAN", "before_relaxation": {"source": "a calculated one from the Alexandria database", "space_group": "Immm", "cell": {"a": 4.55, "b": 6.415, "c": 13.644}, "sites": [["Ta", "4g", 0, 0.2472, 0], ["Ta", "8l", 0, 0.2514, 0.3331], ["Mo", "2b", 0, 0.5, 0.5], ["Mo", "4i", 0, 0, 0.1672], ["Mo", "4j", 0.5, 0, 0.3372], ["Ni", "2c", 0.5, 0.5, 0]]}}, "notes_on_the_results": {"notes": ["The relaxed crystal is itself among the listed phases, one from Alexandria.", "The magnetic order is undecided, since the lowest states are too close to rank with confidence. Only some starts reach its moments, and DFT often gives such a metal moments that the real one lacks, so this one's may not be real."]}, "run_times": {"relaxation_and_ground_state": ["The learned potential PET-OMat, first guess at the structure, which DFT may not use (12 atoms): 9 s on 4 vCPUs (Intel Xeon).", "r²SCAN single point, 8 runs (12 atoms): from 10 s (160 k-points, light settings) to 28 s (160 k-points, spin-polarised, light settings) on 4 vCPUs (AMD EPYC), summing to 2.4 min.", "r²SCAN single point, 7 runs: from 10 s (12 atoms, 480 k-points) to 85 s (24 atoms, 288 k-points, spin-polarised) on 16 vCPUs (AMD EPYC), summing to 3.9 min.", "r²SCAN relaxation, 4 runs: from 12 s (12 atoms, 192 k-points, 5 steps) to 2.0 min (24 atoms, 288 k-points, spin-polarised, 4 steps) on 16 vCPUs (AMD EPYC), summing to 2.8 min.", "r²SCAN single point with band energies (24 atoms, 288 k-points, bands at 178 k-points, spin-polarised): 2.4 min on 16 vCPUs (AMD EPYC).", "r²SCAN single point with density of states (24 atoms, 54 k-points, 432-point k-mesh for the density of states, spin-polarised): 56 s on 16 vCPUs (AMD EPYC).", "r²SCAN+SOC single point with density of states (24 atoms, 54 k-points, 432-point k-mesh for the density of states): 2.9 min on 16 vCPUs (AMD EPYC).", "Together these used 3.6 vCPU-hours."]}}